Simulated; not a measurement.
{"formula": "MgFe2F6", "space_group": "Pnnm", "property": "electronic permittivity and Born charges", "method": {"name": "HSE06 perturbation theory, with the ions held, on the structure from r²SCAN+U (U = 2.5 eV on Fe), in its magnetic order", "program": "dft", "known_error": "In our tests of HSE06 on 15 magnetic insulators, beside four in which it gave no value or didn't finish, the electronic permittivity was typically 6% from the measured one, and no crystal's mean error was much over 10%, except in two compounds of Eu, whose values were 20 and 51% too high."}, "notes": ["The indices and the reflectance, at normal incidence, hold well below the gap and above the vibrations, and the polarisability is by Clausius and Mossotti's relation. A single permittivity is a mean over directions, and the single index and the reflectance follow from the mean electronic permittivity. The principal indices are listed lowest first, and the birefringence is their spread.", "Tensors have x along a and y in the plane of a and b, and a Born tensor is that of the atom at its site's listed position, with a row for each direction of the field. An element's sites are numbered in the structure's order.", "The remaining notes are on the crystal's structure and ground state.", "In our tests on five chlorides and bromides, the gap in r²SCAN with a U was up to 1.5 eV too narrow. We have tested no fluoride, whose gap may be several eV too narrow.", "r²SCAN+U can choose the wrong magnetic order, or give one to a crystal that really has none."], "caution": "Some of these results are doubtful; see the notes after them.", "values": {"electronic_permittivity": 2.17, "refractive_index": 1.47, "principal_refractive_indices": [1.458, 1.47, 1.488], "birefringence": 0.03, "reflectance_below_the_gap": 0.037, "electronic_polarisability_Å3_per_formula_unit": 7.52, "electronic_permittivity_tensor": [[2.13, 0, 0], [0, 2.22, 0], [0, 0, 2.16]], "born_charges_e": [{"site": "Mg", "mean": 2.05, "tensor": [[1.93, -0.15, 0], [-0.02, 2.06, 0], [0, 0, 2.16]]}, {"site": "Fe", "mean": 2.33, "tensor": [[2.26, -0.13, 0], [-0.19, 2.45, 0], [0, 0, 2.27]]}, {"site": "F1", "mean": -1.05, "tensor": [[-0.8, 0.01, 0], [0.06, -1.0, 0], [0, 0, -1.34]]}, {"site": "F2", "mean": -1.15, "tensor": [[-1.21, -0.35, -0.38], [-0.36, -1.24, -0.1], [-0.34, -0.05, -1.01]]}]}, "structure": {"cell": {"a": 4.854, "b": 5.401, "c": 8.574}, "sites": [["Mg", "2a", 0, 0, 0], ["Fe", "4f", 0, 0.5, 0.1882], ["F", "4g", 0.1958, 0.32, 0], ["F", "8h", 0.2223, 0.8417, 0.168]], "relaxed_in": "r²SCAN+U (U = 2.5 eV on Fe)", "starting_structure": "a calculated one from the Alexandria database"}, "ground_state": {"method": "r²SCAN+U", "program": "dft", "energy_above_hull_meV_per_atom": 55, "magnetic_order": "antiferromagnetic"}, "notes_on_the_results": {"notes": ["The structure's stability wasn't tested in HSE06. In r²SCAN+U a vibration at Γ is imaginary, at 208i cm⁻¹."]}, "run_times": {"this_property": ["HSE06 single point (18 atoms, 18 k-points, spin-polarised): 1.8 min on 16 vCPUs (Intel Xeon).", "HSE06 DFPT permittivity and Born charges with their ground state (18 atoms, 18 k-points, further k-points of its own for the field's response, spin-polarised): 11 min on 16 vCPUs (Intel Xeon).", "Together these used 3.3 vCPU-hours."]}}